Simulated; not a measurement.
{"series": "Reduction of Mo(IV) with 2 × chloride, at a net charge of q, to Mo(III), with a proton for each electron", "what_changes": "the net charge q, by protons", "about": "These values are gathered from the members' own records, and the series may have further members that aren't given here. A pair of members is compared in the methods that have both. The methods disagree on it if two put it in opposite orders, each by more than any stated margin, and it's otherwise too close to tell if one is within that margin. Signs are counted likewise. A percentage is null where the mean size is within the margin. Agreement between methods doesn't show that they're right.", "quantities": [{"quantity": "standard potential against the hydrogen electrode, in V, with 12 outer waters", "methods_and_checks": ["Single points in def2-TZVPD and SMD water, with any CCSD(T) in a local approximation (DLPNO) and near its basis limit, on B3LYP-D4's structures and vibrations of the lowest forms that a learned potential proposed, at 25 °C. Any CCSD(T) has ωB97M-V's outer waters. All methods share their arrangements, which scatter by about 6 kJ/mol a solute, so small differences between members may be chance. Against 76 potentials that were measured, or follow from measured constants, ωB97M-V's values with 12 outer waters were 0.20 V off on average (34% of their mean size), with a mean error of +0.12. The other methods' average misses were: PBE0-D3(BJ) 0.19, r²SCAN-D4 0.31, CCSD(T) 0.08 (on 12). Between like-charged cases that differ only in the ion or the ligand, the 104 changes were off by 35% of their measured mean size, and 96% of the 83 of 0.2 V or more had the right sign. Within one oxidation state, the 46 changes were off by 14% of their measured mean size, and 100% of the 35 of 0.2 V or more had the right sign. The check of ωB97M-V, whose marks were 0.3 V, 50% and 85%, was passed."], "members": [{"member": "q = 0", "note": "[MoOCl₂(H₂O)₃] + H⁺ + e⁻ ⇌ [MoCl₂(OH)(H₂O)₃].", "ωB97M-V": 0.22, "PBE0-D3(BJ)": 0.35, "r²SCAN-D4": 0.21}, {"member": "q = −1", "note": "[MoCl₂(OH)₃(H₂O)]⁻ + H⁺ + e⁻ ⇌ [MoCl₂(OH)₂(H₂O)₂]⁻.", "ωB97M-V": 0.07, "PBE0-D3(BJ)": 0.02, "r²SCAN-D4": -0.28}], "agreement": {"margin": 0.05, "all methods": {"on_each_member's_sign": {"agree": 1, "disagree": 1}, "on_each_pair's_order": {"agree": 1, "disagree": 0}}, "PBE0-D3(BJ) against ωB97M-V": {"on_each_member's_sign": {"agree": 1, "disagree": 0, "too_close_to_tell": 1}, "on_each_pair's_order": {"agree": 1, "disagree": 0}, "mean_difference": 0.04, "mean_absolute_difference_as_percent_of_the_mean_size": 62.1, "mean_absolute_difference_in_changes_between_members_as_percent_of_their_mean_size": 120.0}, "r²SCAN-D4 against ωB97M-V": {"on_each_member's_sign": {"agree": 1, "disagree": 1}, "on_each_pair's_order": {"agree": 1, "disagree": 0}, "mean_difference": -0.18, "mean_absolute_difference_as_percent_of_the_mean_size": 124.1, "mean_absolute_difference_in_changes_between_members_as_percent_of_their_mean_size": 226.7}}}, {"quantity": "standard potential against the hydrogen electrode, in V, with no outer waters", "methods_and_checks": ["Single points in def2-TZVPD and SMD water, with any CCSD(T) in a local approximation (DLPNO) and near its basis limit, on B3LYP-D4's structures and vibrations of the lowest forms that a learned potential proposed, at 25 °C. Each species' form was chosen by ωB97M-V, allowing for outer waters, and so needn't be its lowest without them, or in another method. Against 76 potentials that were measured, or follow from measured constants, ωB97M-V's values with no outer waters were 0.47 V off on average (83% of their mean size), with a mean error of +0.43. The other methods' average misses were: PBE0-D3(BJ) 0.36, r²SCAN-D4 0.27, LC-ωPBE-D3(BJ) 0.44, CCSD(T) 0.29 (on 12). Between like-charged cases that differ only in the ion or the ligand, the 104 changes were off by 29% of their measured mean size, and 99% of the 83 of 0.2 V or more had the right sign. Within one oxidation state, the 46 changes were off by 18% of their measured mean size, and 100% of the 35 of 0.2 V or more had the right sign. The check of ωB97M-V, whose marks were 0.3 V, 50% and 85%, was missed."], "members": [{"member": "q = 0", "note": "[MoOCl₂(H₂O)₃] + H⁺ + e⁻ ⇌ [MoCl₂(OH)(H₂O)₃].", "ωB97M-V": 0.03, "PBE0-D3(BJ)": 0.13, "r²SCAN-D4": 0.01, "LC-ωPBE-D3(BJ)": 0.28}, {"member": "q = −1", "note": "[MoCl₂(OH)₃(H₂O)]⁻ + H⁺ + e⁻ ⇌ [MoCl₂(OH)₂(H₂O)₂]⁻.", "ωB97M-V": -0.28, "PBE0-D3(BJ)": -0.41, "r²SCAN-D4": -0.69, "LC-ωPBE-D3(BJ)": -0.24}], "agreement": {"margin": 0.05, "all methods": {"on_each_member's_sign": {"agree": 1, "disagree": 0, "too_close_to_tell": 1}, "on_each_pair's_order": {"agree": 1, "disagree": 0}}, "PBE0-D3(BJ) against ωB97M-V": {"on_each_member's_sign": {"agree": 1, "disagree": 0, "too_close_to_tell": 1}, "on_each_pair's_order": {"agree": 1, "disagree": 0}, "mean_difference": -0.015, "mean_absolute_difference_as_percent_of_the_mean_size": 74.2, "mean_absolute_difference_in_changes_between_members_as_percent_of_their_mean_size": 74.2}, "r²SCAN-D4 against ωB97M-V": {"on_each_member's_sign": {"agree": 1, "disagree": 0, "too_close_to_tell": 1}, "on_each_pair's_order": {"agree": 1, "disagree": 0}, "mean_difference": -0.215, "mean_absolute_difference_as_percent_of_the_mean_size": 138.7, "mean_absolute_difference_in_changes_between_members_as_percent_of_their_mean_size": 125.8}, "LC-ωPBE-D3(BJ) against ωB97M-V": {"on_each_member's_sign": {"agree": 1, "disagree": 0, "too_close_to_tell": 1}, "on_each_pair's_order": {"agree": 1, "disagree": 0}, "mean_difference": 0.145, "mean_absolute_difference_as_percent_of_the_mean_size": 93.5, "mean_absolute_difference_in_changes_between_members_as_percent_of_their_mean_size": 67.7}}}]}